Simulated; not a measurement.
{"formula": "Mn3B4", "space_group": "Immm", "property": "surface energy and work function", "of": {"face": "(0 1 1)", "termination": "half a plane of Mn, with Mn at 0.55 Å and B at 1.05 Å beneath it as cut"}, "method": {"name": "r²SCAN on a slab", "program": "dft", "known_error": "In our r²SCAN tests on four faces of Fe and Ni, work functions were 0.25 to 1.0 eV too low, and Fe's mean surface energy matched measurement; other magnets' are untested."}, "notes": ["The slab was started in the crystal's magnetic order, and no other was tried at the face.", "The surface stress is rough: in our test on one face of a metal, it went from 0.8 to 1.9 N/m with the mesh and the thickness.", "The moments are sizes, for each element's outermost atoms, however deep those lie. Each is within a sphere whose radius is about 0.4 of its atom's shortest bond, so a change in that bond at the face changes the value by that alone.", "The cut leaves half of one plane on each side, and a face that ends in a whole plane can have very different values.", "The cut breaks 61.7 Mn–B (2.16 to 2.36 Å) and 36.0 Mn–Mn (2.65 to 3.00 Å) bonds per nm², for the two new faces together.", "The slab is bare and stoichiometric. A learned potential (PET-OMat) chose its cut and starting positions, from which r²SCAN relaxed it. A reconstruction may have been missed, and no other thickness was tried.", "The remaining notes are on the crystal's structure and ground state.", "r²SCAN can give a metal moments that are too large, or that the real one lacks, and can choose the wrong order."], "values": {"surface_energy_J_per_m2": 2.84, "work_function_eV": 3.84, "tensile_surface_stress_averaged_over_directions_N_per_m": 0.2, "outer_atoms_move_out_from_slab_middle_A": {"Mn": -0.15}, "moment_within_spheres_of_topmost_atoms_μB": {"Mn": 3.11}, "their_moment_within_spheres_in_the_crystal_μB": {"Mn": 2.45}}, "structure": {"cell": {"a": 2.943, "b": 3.002, "c": 12.874}, "sites": [["Mn", "2a", 0, 0, 0], ["Mn", "4j", 0.5, 0, 0.1873], ["B", "4i", 0, 0, 0.4334], ["B", "4j", 0.5, 0, 0.3585]], "relaxed_in": "r²SCAN", "starting_structure": "a measured one from the Crystallography Open Database", "slab": {"atoms": 56, "thickness_A": 11.7, "surface_cell": {"a": 2.94, "b": 13.22, "gamma": 90.0}}}, "ground_state": {"method": "r²SCAN", "program": "dft", "energy_above_hull_meV_per_atom": 20, "magnetic_order": "ferromagnetic"}, "notes_on_the_results": {"notes": ["Another cut of this face gives 2.84 J/m², as the mean of its two sides."]}, "run_times": {"this_property": ["The learned potential PET-OMat, first guess at the structure, which DFT may not use (7 atoms): 9 s on 4 vCPUs (Intel Xeon).", "The learned potential PET-OMat, screening and relaxations of candidate slabs, 3 runs (at most 96 atoms): from 16 s (1 face) to 3.1 min (14 faces) on 16 vCPUs, summing to 4.0 min.", "r²SCAN relaxation in a fixed cell, 4 runs (spin-polarised, cell with vacuum): from 48 s (14 atoms, 156 k-points, 5 steps) to 12 min (56 atoms, 39 k-points, 7 steps) on 16 vCPUs (AMD EPYC), summing to 28 min.", "r²SCAN single point, 8 runs (spin-polarised): from 23 s (14 atoms, 342 k-points, cell with vacuum) to 7.2 min (28 atoms, 152 k-points, cell with vacuum) on 16 vCPUs, summing to 20 min.", "Together these used 14 vCPU-hours.", "These runs were for 4 cuts of its faces together."]}}